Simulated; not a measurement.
{"formula": "CuPuCl4", "space_group": "C2/c", "property": "band gap", "method": {"name": "HSE06, without phonons or spin–orbit coupling", "program": "dft", "known_error": "We have no test on such magnets, and in our tests on four magnetic dioxides of actinides HSE06 missed the measured gap by 0.3 eV on average."}, "notes": ["The least direct gap is taken within one spin.", "HSE06's band edges were sought on its k-mesh, at points where the ground state's bands lie at or near their edges, and where its own levels pointed to a narrower gap. So a place that symmetry doesn't fix is usually taken from those bands, and is only rough.", "Spin–orbit coupling, which is left out, splits a partly filled f shell, and may change this gap markedly.", "Coordinates of k are in the reciprocal axes of the conventional cell.", "The remaining notes are on the crystal's structure and ground state.", "r²SCAN binds monovalent Cu in halides too weakly against divalent Cu and the metal, by 0.3 to 0.5 eV for each Cu atom in our tests against measurement. So it makes the real CuCl, CuBr and CuI unstable, and halides with less Cu too stable.", "A partly filled 5f shell has several states in r²SCAN, and a calculation can end in one that is up to 0.1 eV per atom above the lowest, with another gap and another ranking of the magnetic orders.", "r²SCAN puts the filled 5f levels of plutonium too high and the empty ones too low, so the real gap may be much wider than r²SCAN's, as it was by 1.5 to 2 eV in our tests of three dioxides.", "r²SCAN+rVV10 can choose the wrong magnetic order, or give one to a crystal that really has none."], "caution": "The crystal's structure or ground state is in some doubt; see the notes after the results.", "structure": {"cell": {"a": 11.692, "b": 7.254, "c": 7.636, "beta": 87.63}, "sites": [["Cu", "4e", 0, 0.7375, 0.25], ["Pu", "4c", 0.25, 0.25, 0], ["Cl", "8f", 0.0186, 0.2488, 0.0247], ["Cl", "8f", 0.2428, 0.4256, 0.6853]], "relaxed_in": "r²SCAN+rVV10", "starting_structure": "a calculated one from the Alexandria database"}, "values": {"band_gap_eV": 3.01, "gap_type": "indirect", "valence_top_at": "zone-boundary point k = (0.5, 0.5, 0.5)", "conduction_bottom_at": "near k = (0.92, 0, 0.44)", "least_direct_gap_eV": 3.04, "least_direct_gap_at": "near k = (0.92, 0, 0.44)", "band_gap_with_spin_orbit_eV": null}, "ground_state": {"method": "r²SCAN+rVV10", "program": "dft", "energy_above_hull_meV_per_atom": 117, "band_gap_eV": 0.93, "band_gap_with_spin_orbit_eV": 0.75, "magnetic_order": "ferromagnetic", "kind_of_order_is_decided_in_this_method": false}, "notes_on_the_results": {"notes": ["Both edges belong to the majority spin.", "HSE06 with spin–orbit coupling isn't set up here for magnets. The change that the coupling makes in r²SCAN+rVV10 would leave a gap of 2.83 eV, but what it does to this partly filled shell there needn't hold in HSE06.", "The remaining notes are on the crystal's structure and ground state.", "The ground state's moments on plutonium are the spins alone, without the orbital moments that spin–orbit coupling brings. The real moments on plutonium, and their order, may be quite different, or they may vanish.", "The magnetic order is undecided, since the lowest states are too close to rank with confidence.", "The gap depends on the order: in r²SCAN+rVV10 and on the same k-points, another state, with opposed spins and no net moment, has a gap that is 0.05 eV wider."]}, "run_times": {"this_property": ["HSE06 single point with band energies, 2 runs (12 atoms, 3×3×3 k-mesh, bands at 7 k-points, spin-polarised): 5.6 to 9.9 min each on 16 vCPUs (Intel Xeon).", "PBEsol+U single point, 2 runs (12 atoms, 9 k-points, spin-polarised): 17 s to 1.9 min each on 4 vCPUs (Intel Xeon).", "PBEsol+U search for the lowest filling of the orbitals (12 atoms, 9 k-points, spin-polarised, light settings): 2.5 min on 4 vCPUs (Intel Xeon).", "Together these used 4.4 vCPU-hours."]}}